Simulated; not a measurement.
{"formula": "ScFeRhIr", "space_group": "F-43m", "property": "optical response and colour of a metal", "method": {"name": "r²SCAN", "program": "dft", "known_error": "In our tests on 21 metals, its reflectance near 633 nm missed the measured one by 4 percentage points in the median, but by 19 to 28 in copper, TiN and AuAl₂, and in an earlier test by 38 in VN."}, "notes": ["The spectrum is that of independent particles, without local fields or spin–orbit coupling. The free electrons' damping isn't calculated, but taken as 0.1 eV. The transitions between bands are smeared by 0.1 eV, and their lifetimes, which would smooth peaks and dips, are left out.", "A reflectance is a flat surface's at normal incidence, and the colour is that of its mirror reflection in daylight. They and ε are means over polarisations. The film is free-standing and has that mean ε, and the sunlight is AM1.5G. The sphere is far smaller than the wavelength, and a value for a range is a mean over photon energy.", "These are the figures of the magnetic order that is given, and can change much with that order. The plasma energy and colour can be far off if the moments are false.", "The lowest plasmon is taken as the first energy at which ε₁ rises through zero with an ε₂ under 2, or under 5 if that zero is sharp. The strongest peak of energy loss can lie far higher. Over 8 eV ε₁ often grazes zero, so the plasmon can be many eV wide, and another zero could have counted. Its energy hasn't been tested against measurement.", "The remaining notes are on the crystal's structure and ground state.", "r²SCAN puts the magnetic metals Cr, Fe and Co too low in energy beside many of their compounds, so one that has been made can seem unstable, most of all where that element is among its competing phases.", "The magnetic orders were compared without spin–orbit coupling, which is strong on Rh, and can change which is lowest.", "r²SCAN can give a metal moments that are too large, or that the real one lacks, and can choose the wrong order."], "structure": {"cell": {"a": 6.21}, "sites": [["Sc", "4a", 0, 0, 0], ["Fe", "4b", 0.5, 0.5, 0.5], ["Rh", "4c", 0.25, 0.25, 0.25], ["Ir", "4d", 0.75, 0.75, 0.75]], "relaxed_in": "r²SCAN", "starting_structure": "a calculated one from the Alexandria database"}, "values": {"unscreened_plasma_energy_of_free_electrons_eV": 3.76, "lowest_plasmon_eV": 13.04, "interband_onset_eV": null, "reflectance_percent": {"450 nm": 55, "550 nm": 54, "633 nm": 57, "650 nm": 58}, "permittivity_at_633_nm": {"ε1": -0.69, "ε2": 24}, "interband_ε2": {"0.5 eV": 66, "0.75 eV": 44, "1 eV": 33, "1.25 eV": 35, "1.5 eV": 34, "2 eV": 23, "3 eV": 15, "5 eV": 12}, "plasmonic_quality_−ε1/ε2_at_633_nm": 0.03, "colour_CIELAB": {"L*": 79, "a*": 2, "b*": 0, "C*": 2}, "sunlight_absorbed_by_an_opaque_piece_percent": 41, "daylight_through_a_10_nm_film_percent": 20, "absorption_of_a_small_sphere_in_water_um2_per_um3": {"400 to 700 nm": 13, "700 to 1350 nm": 4.1}, "mean_interband_ε2_from_800_to_2500_nm": 40}, "ground_state": {"method": "r²SCAN", "program": "dft", "energy_above_hull_meV_per_atom": 76, "magnetic_order": "ferromagnetic"}, "notes_on_the_results": {"notes": ["The mean ε₁ first rises through zero at 0.90 eV, but with an ε₂ of 38 that is too damped to count as a plasmon. The lowest zero that is sharp, or has little loss, is the plasmon at 13.04 eV.", "The mean ε₂ of the transitions between bands is already over 1 at 0.3 eV, the lowest energy that is looked at, so no onset is given. A clear window, in which it stays under 1 just above the plasmon, is looked for only where the plasmon lies under 5 eV.", "The absorption of a small sphere of it in water has no strong, clear peak between 0.5 and 5 eV, but rises to 45 μm² per μm³ by 5 eV. The sphere's plasmon needs ε₁ near −3.5 and a small ε₂."]}, "run_times": {"this_property": ["r²SCAN single point with independent-particle optics (4 atoms, 15×15×15 k-mesh, 72 bands, k·p interpolation between the k-points, spin-polarised): 1.9 min on 4 vCPUs (Intel Xeon)."]}}